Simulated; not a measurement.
{"formula": "Mg48Si34O85(OH)62", "space_group": "Pm", "property": "the elastic constants, and the bulk, shear and Young's moduli", "method": {"name": "small strains, starting from the crystal as relaxed in r²SCAN+D3", "program": "our DFT code", "run_in": "r²SCAN+D3", "as_run": ["Our DFT code strained the relaxed crystal, in r²SCAN+D3."], "in_general": "The cell is strained slightly along each independent direction, its atoms are relaxed, and the elastic constants are read from the stresses, in the ground state's own method and magnetic order. The moduli are Hill's means for a dense polycrystal at 0 K. They say how a perfect crystal gives at first, and nothing of when it yields or breaks. Our DFT code, VASP or ABINIT gives the forces and stresses, and our own scripts fit the constants to them. Outside our DFT code they also relax the atoms, and they correct VASP's stress for its cutoff."}, "notes": ["Our DFT code strained the relaxed crystal, in r²SCAN+D3."], "caution": "Some of these results are doubtful; see the notes after them.", "structure": {"cell": {"a": 7.19, "b": 9.204, "c": 43.235, "beta": 91.16}, "sites": [["Mg", "1a", 0, 0, 0], ["Mg", "1a", -0.0008, 0, 0.2499], ["Mg", "1a", 0.0223, 0, 0.1248], ["Mg", "1a", 0.8215, 0, 0.6263], ["Mg", "1a", 0.8291, 0, 0.5016], ["Mg", "1a", 0.8531, 0, 0.7508], ["Mg", "1a", 0.8991, 0, 0.3764], ["Mg", "1a", 0.9294, 0, 0.8753], ["Mg", "1b", 0.0172, 0.5, 0.0624], ["Mg", "1b", 0.0168, 0.5, 0.1872], ["Mg", "1b", 0.8203, 0.5, 0.564], ["Mg", "1b", 0.8317, 0.5, 0.6885], ["Mg", "1b", 0.85, 0.5, 0.439], ["Mg", "1b", 0.8858, 0.5, 0.8131], ["Mg", "1b", 0.9541, 0.5, 0.3124], ["Mg", "1b", 0.9709, 0.5, 0.9376], ["Mg", "2c", -0.009, 0.3343, 0.2501], ["Mg", "2c", 0.0024, 0.3343, 1.0004], ["Mg", "2c", 0.0166, 0.1657, 0.0627], ["Mg", "2c", 0.0132, 0.1657, 0.1876], ["Mg", "2c", 0.0204, 0.3343, 0.1251], ["Mg", "2c", 0.8224, 0.3342, 0.626], ["Mg", "2c", 0.8229, 0.1658, 0.5637], ["Mg", "2c", 0.8315, 0.1657, 0.6882], ["Mg", "2c", 0.8336, 0.3342, 0.5013], ["Mg", "2c", 0.8502, 0.3343, 0.7504], ["Mg", "2c", 0.8593, 0.1658, 0.4388], ["Mg", "2c", 0.8858, 0.1663, 0.8126], ["Mg", "2c", 0.8968, 0.3343, 0.3759], ["Mg", "2c", 0.9297, 0.3355, 0.8753], ["Mg", "2c", 0.9568, 0.1657, 0.313], ["Mg", "2c", 0.9708, 0.1663, 0.9381], ["H", "1a", 0.1132, 0, 0.5455], ["H", "1a", 0.1166, 0, 0.6674], ["H", "1a", 0.1587, 0, 0.4237], ["H", "1a", 0.1616, 0, 0.7894], ["H", "1a", 0.2222, 0, 0.9145], ["H", "1a", 0.2421, 0, 0.2943], ["H", "1a", 0.2784, 0, 0.0394], ["H", "1a", 0.2851, 0, 0.1663], ["H", "1a", 0.5542, 0, 0.5856], ["H", "1a", 0.5719, 0, 0.7118], ["H", "1a", 0.5804, 0, 0.4576], ["H", "1a", 0.6355, 0, 0.8361], ["H", "1a", 0.6672, 0, 0.3311], ["H", "1a", 0.6938, 0, 0.9607], ["H", "1a", 0.7218, 0, 0.2047], ["H", "1a", 0.7304, 0, 0.0828], ["H", "1b", 0.1103, 0.5, 0.6064], ["H", "1b", 0.1266, 0.5, 0.4845], ["H", "1b", 0.132, 0.5, 0.7283], ["H", "1b", 0.1977, 0.5, 0.8528], ["H", "1b", 0.1868, 0.5, 0.3575], ["H", "1b", 0.2583, 0.5, 0.9761], ["H", "1b", 0.2689, 0.5, 0.2307], ["H", "1b", 0.2874, 0.5, 0.1028], ["H", "1b", 0.558, 0.5, 0.6487], ["H", "1b", 0.5604, 0.5, 0.5222], ["H", "1b", 0.5961, 0.5, 0.7749], ["H", "1b", 0.6108, 0.5, 0.3938], ["H", "1b", 0.6611, 0.5, 0.8975], ["H", "1b", 0.6939, 0.5, 0.2651], ["H", "1b", 0.7194, 0.5, 0.0219], ["H", "1b", 0.7314, 0.5, 0.1438], ["H", "2c", 0.2233, 0.328, 0.9146], ["H", "2c", 0.2309, 0.3254, 0.2938], ["H", "2c", 0.2591, 0.1707, 0.9784], ["H", "2c", 0.2797, 0.3267, 0.0418], ["H", "2c", 0.2678, 0.1779, 0.23], ["H", "2c", 0.2837, 0.3241, 0.1672], ["H", "2c", 0.2872, 0.1746, 0.1046], ["H", "2c", 0.5619, 0.1769, 0.5213], ["H", "2c", 0.5547, 0.3246, 0.5839], ["H", "2c", 0.5576, 0.174, 0.6465], ["H", "2c", 0.5702, 0.3273, 0.7092], ["H", "2c", 0.5817, 0.3207, 0.4584], ["H", "2c", 0.5951, 0.1701, 0.7727], ["H", "2c", 0.6223, 0.1745, 0.3943], ["H", "2c", 0.6349, 0.3281, 0.8364], ["Si", "2c", 0.2057, 0.1655, 0.6067], ["Si", "2c", 0.2085, 0.3349, 0.5464], ["Si", "2c", 0.2119, 0.3343, 0.6671], ["Si", "2c", 0.2214, 0.1644, 0.4864], ["Si", "2c", 0.2276, 0.1655, 0.7273], ["Si", "2c", 0.2458, 0.3368, 0.4268], ["Si", "2c", 0.2532, 0.3352, 0.7871], ["Si", "2c", 0.297, 0.1649, 0.8466], ["Si", "2c", 0.293, 0.1654, 0.3676], ["Si", "2c", 0.561, 0.165, 0.9034], ["Si", "2c", 0.5584, 0.3347, 0.3217], ["Si", "2c", 0.6016, 0.3352, 0.9629], ["Si", "2c", 0.6042, 0.1645, 0.2627], ["Si", "2c", 0.6235, 0.1655, 0.0226], ["Si", "2c", 0.6256, 0.3346, 0.2031], ["Si", "2c", 0.6348, 0.3343, 0.0828], ["Si", "2c", 0.6356, 0.1656, 0.143], ["O", "1a", -0.0199, 0, 0.5441], ["O", "1a", -0.0166, 0, 0.6673], ["O", "1a", 0.0263, 0, 0.4208], ["O", "1a", 0.0286, 0, 0.7904], ["O", "1a", 0.0883, 0, 0.9145], ["O", "1a", 0.1088, 0, 0.2951], ["O", "1a", 0.1452, 0, 0.041], ["O", "1a", 0.1519, 0, 0.1674], ["O", "1a", 0.2899, 0, 0.605], ["O", "1a", 0.3073, 0, 0.4863], ["O", "1a", 0.3096, 0, 0.7242], ["O", "1a", 0.3658, 0, 0.8381], ["O", "1a", 0.3612, 0, 0.3739], ["O", "1a", 0.4917, 0, 0.9118], ["O", "1a", 0.5173, 0, 0.2662], ["O", "1a", 0.5514, 0, 0.146], ["O", "1a", 0.5414, 0, 0.0261], ["O", "1a", 0.6873, 0, 0.5842], ["O", "1a", 0.705, 0, 0.7102], ["O", "1a", 0.7138, 0, 0.4576], ["O", "1a", 0.7694, 0, 0.8363], ["O", "1a", 0.8007, 0, 0.3311], ["O", "1a", 0.8269, 0, 0.96], ["O", "1a", 0.8548, 0, 0.2065], ["O", "1a", 0.8636, 0, 0.0833], ["O", "1b", -0.0063, 0.5, 0.4825], ["O", "1b", -0.0011, 0.5, 0.7288], ["O", "1b", 0.0645, 0.5, 0.8521], ["O", "1b", 0.0533, 0.5, 0.3578], ["O", "1b", 0.1251, 0.5, 0.9777], ["O", "1b", 0.1355, 0.5, 0.231], ["O", "1b", 0.1542, 0.5, 0.1042], ["O", "1b", 0.2935, 0.5, 0.5452], ["O", "1b", 0.2952, 0.5, 0.6648], ["O", "1b", 0.3329, 0.5, 0.7823], ["O", "1b", 0.3316, 0.5, 0.4291], ["O", "1b", 0.4779, 0.5, 0.3244], ["O", "1b", 0.5217, 0.5, 0.9679], ["O", "1b", 0.5406, 0.5, 0.2063], ["O", "1b", 0.5515, 0.5, 0.0858], ["O", "1b", 0.6911, 0.5, 0.6472], ["O", "1b", 0.6936, 0.5, 0.5212], ["O", "1b", 0.7292, 0.5, 0.7733], ["O", "1b", 0.7442, 0.5, 0.3937], ["O", "1b", 0.7943, 0.5, 0.8984], ["O", "1b", 0.8262, 0.5, 0.2683], ["O", "1b", 0.8526, 0.5, 0.0217], ["O", "1b", 0.8645, 0.5, 0.1449], ["O", "1b", 0.977, 0.5, 0.6057], ["O", "2c", -0.0158, 0.1661, 0.6059], ["O", "2c", -0.0129, 0.3343, 0.5445], ["O", "2c", -0.0094, 0.3336, 0.6674], ["O", "2c", 0.0004, 0.1652, 0.4831], ["O", "2c", 0.0065, 0.1667, 0.7288], ["O", "2c", 0.0258, 0.3359, 0.4215], ["O", "2c", 0.0328, 0.3332, 0.79], ["O", "2c", 0.0758, 0.1715, 0.3587], ["O", "2c", 0.0787, 0.1674, 0.8529], ["O", "2c", 0.0899, 0.3321, 0.9149], ["O", "2c", 0.0979, 0.3325, 0.2945], ["O", "2c", 0.1256, 0.1665, 0.978], ["O", "2c", 0.1348, 0.1687, 0.2309], ["O", "2c", 0.1463, 0.3326, 0.0413], ["O", "2c", 0.1505, 0.332, 0.1675], ["O", "2c", 0.1538, 0.1676, 0.1043], ["O", "2c", 0.2907, 0.2578, 0.5779], ["O", "2c", 0.2928, 0.2416, 0.638], ["O", "2c", 0.2983, 0.2437, 0.5179], ["O", "2c", 0.3041, 0.2597, 0.6981], ["O", "2c", 0.3163, 0.2523, 0.458], ["O", "2c", 0.3254, 0.2374, 0.7582], ["O", "2c", 0.3559, 0.2689, 0.8179], ["O", "2c", 0.3492, 0.256, 0.3986], ["O", "2c", 0.43, 0.2224, 0.8749], ["O", "2c", 0.4304, 0.2302, 0.3422], ["O", "2c", 0.5004, 0.2698, 0.9319], ["O", "2c", 0.509, 0.2762, 0.2869], ["O", "2c", 0.5278, 0.2357, 0.9914], ["O", "2c", 0.5349, 0.2287, 0.2291], ["O", "2c", 0.5452, 0.2626, 0.0512], ["O", "2c", 0.5484, 0.2665, 0.1703], ["O", "2c", 0.5519, 0.2364, 0.111], ["O", "2c", 0.688, 0.3323, 0.5841], ["O", "2c", 0.691, 0.1674, 0.647], ["O", "2c", 0.695, 0.168, 0.5212], ["O", "2c", 0.7036, 0.3328, 0.7098], ["O", "2c", 0.7145, 0.3312, 0.4579], ["O", "2c", 0.7286, 0.1664, 0.773], ["O", "2c", 0.7553, 0.1675, 0.3943], ["O", "2c", 0.7681, 0.3322, 0.8359], ["O", "2c", 0.7798, 0.1674, 0.8976], ["O", "2c", 0.7765, 0.3294, 0.33], ["O", "2c", 0.8222, 0.3333, 0.9605], ["O", "2c", 0.8246, 0.1635, 0.2676], ["O", "2c", 0.8447, 0.1664, 0.0217], ["O", "2c", 0.8467, 0.3349, 0.2061], ["O", "2c", 0.857, 0.1657, 0.1446], ["O", "2c", 0.8562, 0.3339, 0.0831]], "relaxed_in": "r²SCAN+D3", "starting_structure": "a measured one from the Crystallography Open Database"}, "values": {"bulk_modulus_in_GPa": null, "shear_modulus_in_GPa": null, "Young's_modulus_in_GPa": null}, "notes_on_the_results": {"notes": ["Stiffness: a strain of about 1% moves atoms by up to 0.18 Å, too far for the stresses to be taken as linear in it, so there are no reliable elastic constants. The crystal is very soft along that motion, or unstable. Atoms of the site O75 move furthest, one of them roughly along [1−20], under the strain ε₂ = +1%, ε₄ = −1.5% (x along a and y in the plane of a and b).", "A linear fit to the stresses all the same gives, in GPa, C₁₁ = 101, C₁₂ = 17.5, C₁₃ = 20.7, C₂₂ = 209, C₂₃ = 54.2, C₃₃ = 191, C₄₄ = 71.5, C₅₅ = 20.5, C₆₆ = 17.0, C₁₅ = 2.6, C₂₅ = 1.7, C₃₅ = 3.3, C₄₆ = −4.3 (atoms relaxed under strains of about 1%, x along a and y in the plane of a and b). Hill's mean of those gives a bulk modulus of 70.7 GPa and a shear modulus of 40.6 GPa. These numbers may be far off, and don't count as results."]}, "run_times": {"this_calculation": ["Our DFT code, r²SCAN+D3 relaxation in a fixed cell for the elastic constants, 8 runs (291 atoms, 12 k-points): from 8.9 min (6 steps) to 37 min (7 steps) on 16 vCPUs, summing to 2.2 h."]}}